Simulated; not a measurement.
{"formula": "Sn3VBr8", "space_group": "R-3m", "property": "band gap", "method": {"name": "HSE06, without phonons or spin–orbit coupling, but for the values that name the coupling", "program": "dft", "known_error": "In our tests on 44 magnetic insulators of 3d metals, HSE06 missed the measured gap, mostly an edge of absorption, by 0.7 eV on average, and was usually too wide."}, "notes": ["Whether the gap is direct is judged in the zone of the magnetic cell, which is twice as large as the crystal's primitive cell and folds its bands.", "Excitations within a partly filled d shell can absorb light far below this gap.", "That is with the moments along c, and is only an estimate, since a magnet's band edges may be other states in the two methods.", "The remaining notes are on the crystal's structure and ground state.", "r²SCAN+U+rVV10 can choose the wrong magnetic order, or give one to a crystal that really has none."], "values": {"band_gap_eV": 2.62, "gap_type": "direct", "least_direct_gap_eV": 2.62, "band_gap_with_spin_orbit_eV": 2.57, "sizes_of_the_largest_moments_within_atomic_spheres_μB": {"V": 2.62}}, "structure": {"cell": {"a": 8.4, "c": 18.975}, "sites": [["Sn", "9d", 0.5, 0, 0.5], ["V", "3b", 0, 0, 0.5], ["Br", "6c", 0, 0, 0.2562], ["Br", "18h", 0.1505, 0.8495, 0.5825]], "relaxed_in": "r²SCAN+U+rVV10 (U = 1 eV on V)", "starting_structure": "a calculated one from the Alexandria database"}, "ground_state": {"method": "r²SCAN+U+rVV10", "program": "dft", "energy_above_hull_meV_per_atom": 57, "band_gap_eV": 2.04, "band_gap_with_spin_orbit_eV": 1.99, "magnetic_order": "antiferromagnetic"}, "notes_on_the_results": {"notes": ["The gap with spin–orbit coupling is HSE06's, less the 0.05 eV that the coupling takes from the gap in r²SCAN+U+rVV10 on this structure.", "The remaining notes are on the crystal's structure and ground state.", "The spins lie 8.0 Å or more apart and hardly couple, so they would be paramagnetic at all but the lowest temperatures."]}, "run_times": {"this_property": ["HSE06 single point with band energies (24 atoms, 12 k-points, bands at 6 k-points, spin-polarised): 49 s on 32 vCPUs (AMD EPYC)."]}}